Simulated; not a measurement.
{"formula": "La3Ni2Ga3", "space_group": "P-62m", "property": "orbital make-up of the electronic states", "method": {"name": "r²SCAN, with Löwdin's projections of the states", "program": "our DFT code", "known_error": "In our tests on 61 crystals, our DFT code and VASP agreed within 0.05 eV on a centre and 1 point on a share nine times in ten, but another choice of orbitals often changes a share by 10 to 60% of itself, and typically moves a centre by 0.1 eV, or by 0.3 for an early metal's d and 0.7 for a metal's p."}, "notes": ["Our DFT code projects the states on free atoms' orbitals, made orthogonal by Löwdin's method, and our own script averages over energy, so counts and shares are approximate.", "A shell's centre is the mean energy of the middle 80% of its filled states, over all its element's atoms, and its marks are the means around their 10% and 90% points. Its count includes its share of the bonds, so a formally empty shell has one too.", "Energies are from the Fermi level, and states are counted down to −12 eV, or −17 for La 5d, Ga 4s and Ga 4p. A shell may have gaps between its marks, so its centre is a mean and needn't be a level. Weight in a distant band can pull a mark far out, and the centre too.", "Densities of states are of both spins, and are converged to about 5%, except beside narrow peaks and in dips. Those at the Fermi level are averaged over about 0.1 eV, so beside a steep edge they take in its tail.", "The rest of the states lies in shells that aren't named, such as most elements' outer s, or in no orbital, as between the atoms. Most metals' empty p shells aren't projected on, so their neighbours' counts and shares take in part of that weight.", "The d shell of La is wide enough to take in part of the neighbours' states, so its weight in the filled states and at the Fermi level can be too high.", "The f shell of La is empty in the free atom, so its count is mixed in from other states, and its weight in the filled states and at the Fermi level depends much on the projection."], "structure": {"cell": {"a": 7.141, "c": 4.042}, "sites": [["La", "3f", 0.4032, 0, 0], ["Ni", "2d", "1/3", "2/3", 0.5], ["Ga", "3g", 0.7594, 0, 0.5]], "relaxed_in": "r²SCAN", "starting_structure": "a guess, made by putting other elements into a known structure and scaling its cell"}, "values": {"filled_shells": {"La 5d": {"electrons_per_atom": 2.3, "centre_eV": -2.13, "lower_mark_eV": -5.8, "upper_mark_eV": -0.3}, "La 4f": {"electrons_per_atom": 0.2, "centre_eV": -1.26, "lower_mark_eV": -3.3, "upper_mark_eV": -0.1}, "Ni 3d": {"electrons_per_atom": 8.9, "centre_eV": -1.77, "lower_mark_eV": -2.3, "upper_mark_eV": -1.0}, "Ga 4s": {"electrons_per_atom": 1.2, "centre_eV": -5.99, "lower_mark_eV": -7.4, "upper_mark_eV": -3.1}, "Ga 4p": {"electrons_per_atom": 2.0, "centre_eV": -1.96, "lower_mark_eV": -6.9, "upper_mark_eV": -0.2}}, "states_at_the_fermi_level_per_eV_per_atom": 0.77, "mean_states_per_eV_per_atom_in_ranges_from_the_fermi_level": {"−1.5 to 0 eV": 0.89, "−0.3 to 0 eV": 0.92, "0 to 0.3 eV": 0.63, "0 to 1.5 eV": 0.72}, "shares_at_the_fermi_level_percent": {"La 5d": 37, "Ga 4p": 33, "Ni 3d": 14, "La 4f": 6, "Ga 4s": 2, "the rest": 8}, "states_at_the_fermi_level_per_eV_per_atom_of_its_element": {"La 5d": 0.76, "La 4f": 0.12, "Ni 3d": 0.44, "Ga 4s": 0.039, "Ga 4p": 0.68}}, "ground_state": {"method": "r²SCAN", "program": "our DFT code", "energy_above_hull_meV_per_atom": 182, "magnetic_order": "none"}, "notes_on_the_results": {"notes": ["Within 1.5 eV of the Fermi level the density of states, per eV and atom and averaged over about 0.1 eV, is highest (1.31) at −1.30 eV. It stays above half of that from −2.58 to −1.12 eV, which reaches beyond those 1.5 eV. Within 1.5 eV of the Fermi level it is lowest (0.51) at +0.30 eV.", "The remaining notes are on the crystal's structure and ground state.", "Another structure of this formula, one from Alexandria in space group C2/m, lies 137 meV per atom below the crystal."]}, "run_times": {"this_property": ["Our DFT code, r²SCAN single point with density of states (8 atoms, 324 k-points, 1,936-point k-mesh for the density of states): 2.4 min on 4 vCPUs (Intel Xeon)."]}}